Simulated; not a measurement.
{"formula": "La2BiInO7", "space_group": "Imma", "property": "lattice thermal conductivity", "of": {"temperature_K": 600}, "method": {"name": "the phonons' Boltzmann equation with three-phonon, four-phonon and isotope scattering, and wave-like tunnelling between branches, on forces from r²SCAN", "program": "The DFT code, phono3py 4.13 and FourPhonon 1.3, with our own scripts for the force constants", "known_error": "In our test of r²SCAN near 300 K on 7 crystals with such strongly damped phonons, it was typically a factor of 1.4 from the measured value, and mostly too low."}, "notes": ["The crystal is taken as perfectly ordered, and any mixing of its elements on one kind of site, as in a solid solution, would usually lower the conductivity, and greatly if their masses differ widely.", "The conductivity is a mean over directions, for the perfect lattice as it is at 0 K, whether or not that survives to this temperature.", "The force constants were fitted to the forces in 64 randomly displaced supercells, with Born charges found by perturbation theory with r²SCAN.", "The strongest bonds set the cubic forces' share, which says little of a loosely held atom.", "The carriers' medians are weighted by the heat that each mode carries, and that of the free path needn't be the product of the other two. These medians follow whichever modes still carry the heat, so more scattering can raise them.", "Branches are counted from the lowest at each wavevector.", "The phonons' mesh has 250 wavevectors, and a listed mode's share of the heat is that of all its equivalent wavevectors together. The modes nearest Γ also stand for the longer waves that the mesh misses, so their shares, and those of the lowest frequencies, depend on the mesh.", "Tunnelling between branches is in the conductivity, and is left out of the shares of the heat and of the medians.", "An element's sites are numbered in the order in which the structure lists them.", "Wavevectors q are in the reciprocal axes of the conventional cell.", "The vibrations are calculated without spin–orbit coupling, which can shift them with such heavy atoms.", "The remaining notes are on the crystal's structure and ground state.", "The gap of an oxide of Zn, Cd, In or tetravalent Sn in r²SCAN is often half the real one."], "caution": "Some of these results are doubtful; see the notes after them.", "structure": {"cell": {"a": 7.649, "b": 7.818, "c": 10.889}, "sites": [["La", "4a", 0, 0, 0], ["La", "4c", 0.25, 0.25, 0.25], ["Bi", "4b", 0, 0, 0.5], ["In", "4d", 0.25, 0.25, 0.75], ["O", "4e", 0, 0.25, 0.1264], ["O", "4e", 0, 0.25, 0.4209], ["O", "4e", 0, 0.25, 0.8427], ["O", "16j", 0.2043, 0.033, 0.6255]], "relaxed_in": "r²SCAN", "starting_structure": "a guess, made by putting other elements into another crystal's structure, and relaxing or resizing it with learned potentials"}, "values": {"conductivity_W_per_m_K": 2.6, "conductivity_by_axis_W_per_m_K": {"a": 2.4, "b": 2.9, "c": 2.5}, "isotopically_pure_conductivity_W_per_m_K": 2.6, "conductivity_in_100_nm_grains_W_per_m_K": 2.0, "conductivity_by_axis_within_one_100_nm_grain_W_per_m_K": {"a": 1.9, "b": 2.1, "c": 1.9}, "frequency_below_which_heat_is_carried_in_100_nm_grains_cm-1": {"50%": 60, "90%": 181}, "percent_of_heat_by_the_lowest_three_branches_in_100_nm_grains": 61, "lattice_thermal_diffusivity_mm2_per_s": 0.98, "isochoric_heat_capacity_MJ_per_m3_K": 2.65, "heat_carriers": {"median_free_path_nm": 26, "median_speed_km_per_s": 2.8, "median_lifetime_ps": 9.3, "percent_of_heat_capacity_that_carries_half_the_heat": 0.4}, "frequency_below_which_heat_is_carried_cm-1": {"50%": 48, "90%": 131}, "percent_of_heat_by_frequency_cm-1": {"0 to 50": 54, "50 to 75": 20, "75 to 100": 8, "100 to 125": 7, "125 to 150": 2, "150 to 175": 1, "175 to 200": 1, "200 to 225": 1, "over 225": 5}, "percent_of_heat_by_branch": {"1": 31, "2": 25, "3": 15, "4": 6, "5": 1, "6": 1, "7 to 66": 21}, "modes_that_carry_the_most_heat": [{"branch": 3, "at": "q = (0, 0, 1/5)", "equivalent_wavevectors": 2, "frequency_cm-1": 35, "speed_km_per_s": 5.6, "lifetime_ps": 33, "percent_of_heat": 6.4}, {"branch": 1, "at": "q = (0, 1/5, 0)", "equivalent_wavevectors": 2, "frequency_cm-1": 26, "speed_km_per_s": 2.9, "lifetime_ps": 60, "percent_of_heat": 5.2}, {"branch": 1, "at": "q = (0, 1/5, 1/5)", "equivalent_wavevectors": 4, "frequency_cm-1": 31, "speed_km_per_s": 2.8, "lifetime_ps": 36, "percent_of_heat": 4.6}, {"branch": 1, "at": "q = (1/5, 0, 0)", "equivalent_wavevectors": 2, "frequency_cm-1": 26, "speed_km_per_s": 2.8, "lifetime_ps": 42, "percent_of_heat": 3.6}, {"branch": 2, "at": "q = (0, 1/5, 1/5)", "equivalent_wavevectors": 4, "frequency_cm-1": 32, "speed_km_per_s": 2.8, "lifetime_ps": 26, "percent_of_heat": 3.3}, {"branch": 3, "at": "q = (0, 1/5, 0)", "equivalent_wavevectors": 2, "frequency_cm-1": 50, "speed_km_per_s": 5.6, "lifetime_ps": 9.9, "percent_of_heat": 3.2}, {"branch": 1, "at": "q = (1/5, 1/5, 1/5)", "equivalent_wavevectors": 8, "frequency_cm-1": 41, "speed_km_per_s": 2.8, "lifetime_ps": 14, "percent_of_heat": 3.2}, {"branch": 2, "at": "q = (1/5, 0, 1/5)", "equivalent_wavevectors": 4, "frequency_cm-1": 32, "speed_km_per_s": 2.8, "lifetime_ps": 19, "percent_of_heat": 2.5}], "heat_capacity_weighted_anharmonic_linewidth_percent_of_frequency": 6.3, "cubic_forces_at_classical_thermal_displacements_percent_of_harmonic": 22, "four_phonon_percent_of_heat_carrying_phonons_scattering": 13, "tunnelling_percent_of_conductivity": 21}, "ground_state": {"method": "r²SCAN", "program": "dft", "energy_above_hull_meV_per_atom": 0, "magnetic_order": "none"}, "notes_on_the_results": {"notes": ["The conductivity would be 14% higher without four-phonon scattering, and unchanged in the relaxation-time approximation.", "Our own correction for the longest sound waves, which phono3py's mesh samples poorly, gives 16% of the conductivity.", "The grains' walls are taken to scatter every phonon. The conductivity in grains includes 0.55 W/(m K) of tunnelling, which was calculated again with the walls' scattering added to the modes' widths. The values by axis within one grain include tunnelling.", "Tunnelling isn't calculated again for the mean values without four-phonon scattering and with one isotope of each element, but is held at 0.55 W/(m K).", "By the fitted force constants, the lowest optical mode at Γ is 59 cm⁻¹, with 93% of its kinetic energy on La (80% on La1 and 13% on La2); and the lowest mode of the waves that double the cell, at q = (1/2, 0, 1/2), is 58 cm⁻¹, with 93% of its kinetic energy on La (93% on La1). A mode can be low because its atoms are heavy, so these shares needn't show which atom is held most loosely.", "At 600 K its phonons are strongly damped. Heat then also shifts their frequencies, which is left out, and can change the value by a third or more.", "A separate calculation of its harmonic spectrum, by frozen waves, found no imaginary mode at its own wavevectors."]}, "run_times": {"this_property": ["Drawing of randomly displaced supercells: 2 s on 4 vCPUs (AMD EPYC).", "r²SCAN single point, 68 runs: from 11 s (66 atoms, 12 k-points) to 60 s (110 atoms, 12 k-points) on 16 vCPUs, summing to 31 min.", "r²SCAN DFPT permittivity and Born charges with their ground state (22 atoms, 4×4×4 k-mesh, further k-points of its own for the field's response): 80 s on 16 vCPUs (AMD EPYC).", "phono3py and FourPhonon, phonon Boltzmann transport with three-phonon scattering and randomly sampled four-phonon processes, after a fit of force constants to given forces (22 atoms, 250 three-phonon q-points): 5.5 min on 16 vCPUs (AMD EPYC).", "Together these used 10 vCPU-hours."]}}